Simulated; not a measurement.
{"formula": "FeVF6", "space_group": "R-3", "property": "electronic permittivity and Born charges", "method": {"name": "HSE06 perturbation theory, with the ions held, on the structure from r²SCAN+U (U = 2.5 eV on Fe and 1 eV on V), in its magnetic order", "program": "dft", "known_error": "In our tests of HSE06 on 15 magnetic insulators, beside four in which it gave no value or didn't finish, the electronic permittivity was typically 6% from the measured one, and no crystal's mean error was much over 10%, except in two compounds of Eu, whose values were 20 and 51% too high."}, "notes": ["The indices and the reflectance, at normal incidence, hold well below the gap and above the vibrations, and the polarisability is by Clausius and Mossotti's relation. A single permittivity is a mean over directions, and the single index and the reflectance follow from the mean electronic permittivity. The principal indices are listed lowest first, and the birefringence is their spread.", "Tensors have x along a and y in the plane of a and b, and a Born tensor is that of the atom at its site's listed position, with a row for each direction of the field.", "The structure's stability wasn't tested in HSE06.", "The remaining notes are on the crystal's structure and ground state.", "In our tests on five chlorides and bromides, the gap in r²SCAN with a U was up to 1.5 eV too narrow. We have tested no fluoride, whose gap may be several eV too narrow.", "r²SCAN+U can choose the wrong magnetic order, or give one to a crystal that really has none."], "caution": "Some of these results are doubtful; see the notes after them.", "structure": {"cell": {"a": 5.078, "c": 13.459}, "sites": [["Fe", "3a", 0, 0, 0], ["V", "3b", 0, 0, 0.5], ["F", "18f", -0.0014, 0.3834, 0.75]], "relaxed_in": "r²SCAN+U (U = 2.5 eV on Fe and 1 eV on V)", "starting_structure": "a calculated one from the Alexandria database"}, "values": {"electronic_permittivity": 2.68, "refractive_index": 1.64, "principal_refractive_indices": [1.628, 1.628, 1.652], "birefringence": 0.024, "reflectance_below_the_gap": 0.058, "electronic_polarisability_Å3_per_formula_unit": 8.57, "electronic_permittivity_tensor": [[2.65, 0, 0], [0, 2.65, 0], [0, 0, 2.73]], "born_charges_e": [{"site": "Fe", "mean": 3.84, "tensor": [[3.79, 0.5, 0], [-0.5, 3.79, 0], [0, 0, 3.95]]}, {"site": "V", "mean": 3.6, "tensor": [[3.52, -0.41, 0], [0.41, 3.52, 0], [0, 0, 3.77]]}, {"site": "F", "mean": -1.24, "tensor": [[-1.5, -0.47, 0.73], [-0.44, -0.94, 0.41], [0.74, 0.43, -1.29]]}]}, "ground_state": {"method": "r²SCAN+U", "program": "dft", "energy_above_hull_meV_per_atom": 1, "magnetic_order": "ferrimagnetic"}, "notes_on_the_results": {"notes": ["Where the gap without exact exchange is narrow or closed, as it is here, HSE06's electronic permittivity can be far off."]}, "run_times": {"this_property": ["HSE06 single point (8 atoms, 98 k-points, spin-polarised): 67 s on 16 vCPUs (AMD EPYC).", "HSE06 DFPT permittivity and Born charges with their ground state (8 atoms, 98 k-points, further k-points of its own for the field's response, spin-polarised): 2.0 min on 16 vCPUs (AMD EPYC).", "Together these used 50 vCPU-minutes."]}}